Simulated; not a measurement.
{"film": "Al3Ti", "face": "Al₃Ti(110)", "precursor": "Ti(N(CH3)2)2Cl2", "co_reactants": ["AlH3(N(CH3)3)"], "about": "A calculated cycle of thermal atomic layer deposition (ALD), in growth on one face of the film itself, so it says nothing of nucleation on another material. Its values are calculated, and use a measurement only where they say so. The precursor and the process may never have been tried, and volatility wasn't calculated. * marks an adsorbed species, (g) a gas and (s) a solid. Formulas show which atoms are joined, and no multiple bonds.", "caveat": "In rev-vdW-DF2's tests of this slab with Cl, CO and an adatom, a finer k-mesh than the energies' moved an energy of adsorption by up to 0.03 eV (1.9%), a wider cell (where the site was the same) by 0.007 eV (0.5%), and more held layers by 0.07 eV (4.5%), where the percentages are of those energies' mean size.", "series": ["Thermal ALD on Al₃Ti(110) with AlH3(N(CH3)3), in which the metal's precursor changes", "Thermal ALD on Al₃Ti(110) from Ti(N(CH3)2)2Cl2, in which the co-reactant changes", "Thermal ALD from Ti(N(CH3)2)2Cl2 and AlH3(N(CH3)3), in which the film or its face changes"], "conditions": "Ti(N(CH3)2)2Cl2 at 10 Pa for 2 s, then AlH3(N(CH3)3) at 100 Pa for 10 s, each followed by 5 s in vacuum.", "method": {"slab": "The slab was cut from the crystal at rev-vdW-DF2's lattice (a = 3.833, c = 8.610 Å), and is 8.1 Å thick, with its lowest 57% of atoms held and Al outermost. In rev-vdW-DF2 it had the lowest surface energy of 23 endings of 9 low-index faces that aren't polar, each in its smallest cell, at chemical potentials midway between those of the film's equilibria with its two neighbouring solids.", "dft": "Plane-wave PAW DFT in our DFT code. Each adsorbed fragment and each step was calculated alone on a slab about 11 to 14 Å wide. Learned potentials proposed poses and paths, and rev-vdW-DF2 gave the structures and the adsorbates' harmonic vibrations. r²SCAN+rVV10, optB88-vdW and RPBE are single points on those. optB88-vdW is close kin to rev-vdW-DF2, so their agreement shows little. RPBE has no dispersion, and can leave a molecule unbound on those structures, which acts as a false barrier to its landing, so its kinetics means little for bulky precursors.", "network": "The steps were listed by rule: the loss of each ligand, the scissions of small fragments, chosen transfers of H and of ligands, and the ways to volatile products. A step outside that list may be faster. A metal complex or silane that any of our cycles doses is taken only in the pose in which it lands, even where a step makes it on the face. Some have a form that is lower by 0.2 to about 2 eV, so such a step can be far too slow. A larger ligand breaks down only by the one or two routes that a rough search with the learned potential PET-MAD found easiest, and takes H in one order. That choice matters: for one Ru precursor, adding other cycles' carbon fragments cut the growth 7 to 600 times, and the precursor's own deposition thousands of times. The co-reactant by itself runs on all this cycle's steps, which depend on the precursor's ligands, so its own deposit, and whether growth counts as self-limited, can differ greatly between cycles on one face.", "rates": "Harmonic transition-state theory, on the adsorbates' own modes less a saddle's lowest, with those under 50 cm⁻¹ raised to that, and ideal gases with their full entropy. There's no tunnelling, and equivalent paths count once. Diffusion and a molecule's landing in its adsorbed state are assumed to have no barrier. An atom joins or leaves a solid, with no barrier, as a bare adatom. On a flat face a lone one usually lies well above the solid, so the last ligand may leave more easily at a real step or island. A metal atom can also do so with one of the face's O, as at a kink, and in a further run with one halogen. Either can give etching, which may or may not be real. Where DFT's layers of a compound film's own elements, or of Al or Zn, gather into islands, atoms also pass straight between those and the solids, which can speed etching as well as growth, though a step's values are a lone adatom's. Other atoms first have to leave theirs.", "simulation": "Our own mean-field rate equations, with 15 sites a nm² and nothing fitted to measurements, ran from the clean face for up to 100 cycles. Residues can go on building up for thousands, so even a growth that isn't marked as still changing may later fall, or stop. By-products never return, one with a metal, Si or B but no C or H leaves no faster than its vapour pressure in that functional allows (where it isn't also a reactant, and the calculated solids and 100 Pa of O2 can make it up; RPBE's is often many powers of ten above the others', and can give false etching), and the face keeps its structure. In a cycle, residues stay on top and block the face, and a solid that their chemical potentials favour is only noted. The precursor was also run by itself, on the steps that all its cycles on this face share, and once more with its metal's carbides, nitrides, oxides and phosphides free to grow and one atomic layer of the film within reach. Any carbon of its own can also become graphite, with no barrier, in a third such run, and in no other. In those three its own O, and its N except on a nitride, are crowded as its other fragments are. No other solid has a surface of its own, so the model can miss the growth of an oxide that ends a real window. The cycles ended sooner only where they repeated exactly, or were very slow to integrate. Any others are marked as still changing if their deposit varied by over 5% plus 0.005 atoms a nm² in the last 30, unless they swing. A swing's mean can depend on the time steps. The metal and each calculated compound of the film's two elements can grow, with no barrier to nucleation or to mixing, though a bare metal atom reaches a compound only through its pure solid, and one atomic layer of the earlier film can react in each cycle, or in the whole of a reactant's run by itself. Many windows rest on that depth. Bare foreign adatoms that are under 1e-20 a site name no solid, unless the face also holds islands of them, or bare carbon chains.", "crowding": "A fragment's binding weakens as in DFT's layers of it, or of one with the same two or more atoms other than H, and steeply beyond the densest, which a small cell can make too sharp for a large ligand. Any other, and NH3, is raised by the layer's spreading pressure times its van der Waals footprint, and if it's volatile by at most its binding. Any attraction in DFT's layers is left out, unless single atoms gather into islands. A gas with a calculated vapour pressure counts as volatile above 1e-4 Pa, a sharp switch that can itself start or stop the growth. Only this cycle's own layers lend their curves, so another cycle on this face may crowd the same fragment differently. A molecule that may lie on top of the layer takes almost no room, so one that evaporates slowly can pile up past a layer. A metal complex's saddle is raised as its reactants are, and any other by the mean of its two sides. There are no hydrogen bonds between unlike species, so NH3 and H2O are hindered too much. In 5678 of our rev-vdW-DF2 calculations of a fragment or a saddle in a layer of another, made after this rule was chosen, the mean rise was 0.52 eV, and 0.80 eV by this rule, whose mean error was 0.50 eV (77% of the rises' mean size). 40% of those layers were of O, CO, Cl or F, and 75% on pure metals. A full layer can jam, since a step's products need their whole size in it, which can give a false lack of growth. Growth can be very sensitive to those sizes: making one residue 7% smaller cut one cycle's a hundredfold, and giving fragments that differ only in H their own sizes, in place of one, moved some onsets by over 200 K, in several functionals alike. The model also assumes that H crowds only H, that bare metal atoms crowd only each other, that a co-reactant's own O, N, halogen, Si, B, Al or Zn species crowd only each other (but for O beside a halide or oxide precursor), and that all the rest crowd each other. In DFT's layers those groups do crowd each other. The assumption stands in for a real layer's defects and for reactions on top of it, so the groups' amounts can add up to more than a real face holds. One further run has a single group. Where a layer was calculated in two cells, and its lone fragment binds more strongly in the wider one than in the narrower, that gain is left out, as is any smaller repulsion. Once off its Al, the alane's amine is crowded with the precursor's residues, on its own layer's curve, but is raised by at most its binding."}, "checks_against_measurements": ["This model missed our pass mark against published processes (70% of each outcome right, and temperatures within 50 K, better than guessing their median and 75% in order). So did an earlier version, whose cases guided its changes. It ran at its own doses, on flat faces, and is fitted to no case, but wasn't built blind to any. Growth counted, self-limited or not, at any temperature that the paper tried, unless one foreign solid stayed favoured. The figures are rev-vdW-DF2's. Its new cases are too few for a pass. Of 6 processes that grew the metal, it grew it in 3, but all of those are just old cases with one more dose. In 6 that grew an oxide or a nitride, it grew no metal, but nothing else either. For 7 precursors, its temperatures of decomposition were a mean 219 K from the published ones (42% of the absolute temperature; +162 K with its sign), or 120 K (23%; +40 K) if their carbon can become graphite, against 85 K for guessing their median. Many of the published ones are only upper bounds, and one is disputed. On the old cases, which are no test of the changes, it grew the metal in 19 of the 24 that did (RPBE in 4, and rev-vdW-DF2 in 2 if every adsorbate crowds every other), and wrongly in 3 of the 11 that didn't. It was off by 78 K (16%; +58 K) in 18 lowest reported temperatures of growth, against 47 K for guessing, and by 267 K (50%; +255 K) in 8 of decomposition, or 126 K (24%; +37 K) with graphite, against 86 K. Temperatures outside 50 to 650 °C count as those ends, and without graphite 9 of the 15 precursors didn't decompose below 650 °C. Most of the processes that grew the metal burn the ligands of Ru, Rh or Ir, and none confirms the model's growth from a chloride, or of a silicide or an aluminide.", "Against the tabulated enthalpies of 26 whole reactions of 12 precursors (halides, carbonyls and RuO₄), for each molecule of precursor, the mean absolute error was 1.57 eV (47% of the mean size) in rev-vdW-DF2, 1.59 (47%) in r²SCAN+rVV10, 1.94 (57%) in optB88-vdW and 1.76 (52%) in RPBE. Every one was too far uphill in every method, so the methods' spread doesn't show this error. VASP repeated three of them in all but RPBE, and was a further 0.05 to 0.36 eV uphill (2% to 13% of the error). In rev-vdW-DF2, 93 differences between them of over 0.3 eV (5.1 on average) were 15% off, and 95% had the right sign. So rev-vdW-DF2 missed our pass mark (0.5 eV and 15%). For 3 that burn two precursors' ligands, the mean absolute error was 5.53 eV (8.9% of the mean size) in rev-vdW-DF2, 4.46 (7.1%) in r²SCAN+rVV10, 5.67 (9.1%) in optB88-vdW and 4.88 (7.8%) in RPBE. So rev-vdW-DF2 missed our pass mark (the same).", "Against 15 barriers of small molecules on Ru, Rh, Ir and NiAl, derived from measurements (three are those of functionals that match molecular beams, one of them RPBE), the mean absolute error was 0.41 eV (46% of the mean size) in rev-vdW-DF2, 0.50 (55%) in r²SCAN+rVV10, 0.35 (39%) in optB88-vdW and 0.16 (18%) in RPBE. On average rev-vdW-DF2 put the 7 from the gas 0.56 eV (77%) too low, the 5 splittings on the surface 0.29 eV (31%) too low and the 3 recombinations 0.28 eV (22%) too high. In rev-vdW-DF2, 29 differences between them of over 0.2 eV (0.87 on average) were 58% off, and 86% had the right sign. So rev-vdW-DF2 missed our pass mark (0.2 eV and 25%, with differences under 50% off and 85% right in sign). RPBE met it. Trends between faces are barely tested. No measured case had a halogen, a precursor or a large ligand, or was on Mo or a silicide.", "Against 9 binding energies of H, O and small molecules on Ru, Rh and Ir, derived from measurements, the mean absolute error was 0.33 eV (29% of the mean size) in rev-vdW-DF2, 0.49 (43%) in r²SCAN+rVV10, 0.33 (29%) in optB88-vdW and 0.29 (25%) in RPBE. In rev-vdW-DF2, all of them were too strong. RPBE's error is mostly that of NH₃ and two alkanes, which it binds too weakly or not at all. In rev-vdW-DF2, 7 differences between them of over 0.2 eV (0.61 on average) were 25% off, and 100% had the right sign. So rev-vdW-DF2 missed our pass mark (0.2 eV and 25%, with differences under 50% off and 85% right in sign). Trends between faces are barely tested. No measured case had a halogen, a precursor or a large ligand, or was on Mo or a compound."], "this_network": {"fragments": 78, "steps": {"with a saddle": 129, "dropped, since a fragment of theirs falls apart by itself": 1}, "layers": 17}, "how_steps_are_given": "Each functional's list is the reaction energy and the barrier (electronic, in eV), and log10 of the rate constant per second at 200, 300 and 400 °C. All are for the bare face, and count from reactants that lie apart, so crowding changes them. A rate is the constant times each reactant's coverage, and a landing's is for one site at its dose's pressure. The bonds and the prefactor are rev-vdW-DF2's, and the prefactor goes with the electronic barrier at 300 °C. The lists of fastest steps rank only scissions, chosen transfers and desorption, and not additions or most other reverse steps, which may be faster.", "cycle": {"simulation": "rev-vdW-DF2's at 150 °C", "outcome": "the cycles deposit an excess of the co-reactant's metal, off the film's composition, with solid AlN favoured; the co-reactant by itself, from the clean face, goes on depositing its own metal", "its last cycle's balance for each Ti atom, to two figures, without traces but with side reactions, which an endless supply of gas can make huge": "Ti(N(CH3)2)2Cl2(g) + 2.3e+07 AlH3(N(CH3)3)(g) → 0.99 Al3Ti(s) + 2.3e+07 Al(s) + 1.9 AlH2(N(CH3)2)(g) + 0.049 AlHCl2(g) + 1.9 AlH2Cl(g) + 4.2 AlH3(g) + 2.3e+07 N(CH3)3(g) + 0.064 HN(CH3)2(g) + 3.4e+07 H2(g) + 0.2 CH4(g)", "route": "One closed route along that cycle's net flows, for one unit of Al3Ti. Others run beside it, so its net reaction needn't be the balance.", "net": {"reaction": "Ti(N(CH3)2)2Cl2(g) + 7 AlH3(N(CH3)3)(g) → Al3Ti(s) + 2 AlH2(N(CH3)2)(g) + 2 AlH2Cl(g) + 7 N(CH3)3(g) + 13/2 H2(g)", "electronic energy, and free energy at 200, 300 and 400 °C with each gas at 1 bar, in eV": {"rev-vdW-DF2": [2.86, -3.46, -4.66, -5.85], "r²SCAN+rVV10": [3.45, -2.88, -4.07, -5.27], "optB88-vdW": [3.75, -2.57, -3.77, -4.96], "RPBE": [1.08, -5.25, -6.44, -7.64]}, "agreement": "The functionals agree on the sign at 300 °C, where they differ by up to 2.67 eV, or 56% of its mean size.", "by_other_methods": {"about": "Enthalpy at 298 K, partly from measurement. The gases and the solid's free atoms are in each method, in Gaussians, with rev-vdW-DF2's vibrations. The atoms condense by their elements' measured enthalpies of sublimation (CRC Handbook, 2000), and a compound forms from its elements in rev-vdW-DF2. It has no spin–orbit coupling, whose lowering of a heavy atom would put deposition further downhill. No rate or simulation uses it. Against the tabulated enthalpies of 12 reductions of gaseous halides and oxides by H₂, the mean absolute error was 0.46 eV (20% of the mean size) in ωB97M-V, 0.55 (23%) in ωB97M(2) and 0.35 (15%) in CCSD(T). So ωB97M-V missed our pass mark (0.5 eV and 15%). On the 26 reactions by which the slabs' methods were checked, the mean absolute error was 0.72 eV (21% of the mean size) in ωB97M-V, 0.85 (25%) in ωB97M(2) and 0.32 (9.4%) in CCSD(T). On the 3 that burn ligands, the mean absolute error was 1.68 eV (2.7% of the mean size) in ωB97M-V, 1.68 (2.7%) in ωB97M(2) and 0.32 (2.1%) in CCSD(T) (on the 1 that gave a value). No scored case had Rh or Ir.", "enthalpy_at_25_°C_eV": {"CCSD(T)": 3.05, "ωB97M-V": 2.49, "ωB97M(2)": 3.02}}}, "doses": [{"dose": "Ti(N(CH3)2)2Cl2", "sum": "Ti(N(CH3)2)2Cl2(g) + TiCl2* + 5 Al* → Al3Ti(s) + Ti(CH3NCH2)(N(CH3)2)* + 2 AlCl2* + 1/2 H2(g)", "steps": [{"step": "Ti(N(CH3)2)2Cl2(g) → Ti(N(CH3)2)2Cl2*", "rev-vdW-DF2": [-2.17, 0.0, 3.7, 3.7, 3.7], "r²SCAN+rVV10": [-2.3, 0.0, 3.7, 3.7, 3.7], "optB88-vdW": [-2.23, 0.0, 3.7, 3.7, 3.7], "RPBE": [-0.17, 0.0, -4.1, -4.2, -4.2]}, {"step": "Ti(N(CH3)2)2Cl2* → Ti(N(CH3)2)2Cl* + Cl*", "rev-vdW-DF2": [0.16, 0.53, 7.7, 8.7, 9.4], "r²SCAN+rVV10": [0.16, 0.5, 8.1, 9.0, 9.6], "optB88-vdW": [0.15, 0.52, 7.8, 8.8, 9.4], "RPBE": [-0.15, 0.4, 9.1, 9.8, 10.4], "bonds_at_the_saddle": "Ti–Cl 3.40 Å", "log10_prefactor": 13.3}, {"step": "Ti(N(CH3)2)2Cl* → Ti(N(CH3)2)2* + Cl*", "rev-vdW-DF2": [0.43, 0.48, 8.0, 8.8, 9.4], "r²SCAN+rVV10": [0.32, 0.38, 9.0, 9.7, 10.2], "optB88-vdW": [0.45, 0.48, 8.0, 8.8, 9.5], "RPBE": [0.25, 0.39, 8.9, 9.6, 10.1], "bonds_at_the_saddle": "Ti–Cl 3.39 Å", "log10_prefactor": 13.0}, {"step": "Ti(N(CH3)2)2* → Ti(CH3NCH2)(N(CH3)2)* + H*", "rev-vdW-DF2": [0.18, 0.44, 8.9, 9.5, 10.0], "r²SCAN+rVV10": [0.2, 0.62, 7.0, 7.9, 8.6], "optB88-vdW": [0.22, 0.5, 8.3, 9.0, 9.6], "RPBE": [0.37, 0.56, 7.6, 8.5, 9.0], "bonds_at_the_saddle": "C–H 1.57 Å", "log10_prefactor": 13.4}, {"step": "TiCl2* → TiCl* + Cl*", "rev-vdW-DF2": [0.64, 0.84, 4.1, 5.6, 6.7], "r²SCAN+rVV10": [0.57, 0.79, 4.5, 6.0, 7.0], "optB88-vdW": [0.64, 0.84, 4.1, 5.6, 6.7], "RPBE": [0.4, 0.66, 5.9, 7.2, 8.0], "bonds_at_the_saddle": "Ti–Cl 3.15 Å", "log10_prefactor": 13.0}, {"step": "TiCl* → Ti* + Cl*", "rev-vdW-DF2": [0.92, 0.99, 1.9, 3.7, 5.0], "r²SCAN+rVV10": [1.03, 1.12, 0.5, 2.6, 4.0], "optB88-vdW": [0.92, 0.97, 2.1, 3.9, 5.2], "RPBE": [1.07, 1.11, 0.6, 2.7, 4.1], "bonds_at_the_saddle": "Ti–Cl 3.93 Å", "log10_prefactor": 12.4}, {"step": "Al* + Cl* → AlCl*", "times": "2", "rev-vdW-DF2": [-0.28, 0.4, 8.4, 9.2, 9.7], "r²SCAN+rVV10": [-0.35, 0.49, 7.5, 8.4, 9.0], "optB88-vdW": [-0.28, 0.39, 8.5, 9.2, 9.7], "RPBE": [-0.33, 0.39, 8.5, 9.2, 9.7], "bonds_at_the_saddle": "Al–Cl 2.77 Å", "log10_prefactor": 12.7}, {"step": "AlCl* + Cl* → AlCl2*", "times": "2", "rev-vdW-DF2": [-0.34, 0.02, 12.2, 12.2, 12.2], "r²SCAN+rVV10": [-0.35, 0.05, 11.9, 12.0, 12.0], "optB88-vdW": [-0.34, 0.02, 12.2, 12.2, 12.3], "RPBE": [-0.27, 0.07, 11.7, 11.8, 11.9], "bonds_at_the_saddle": "Al–Cl 3.19 Å", "log10_prefactor": 12.4}, {"step": "2 H* → H2*", "times": "1/2", "note": "Its top is the highest of several saddles.", "rev-vdW-DF2": [0.25, 0.7, 6.2, 7.6, 8.6], "r²SCAN+rVV10": [0.32, 0.78, 5.4, 7.0, 8.1], "optB88-vdW": [0.21, 0.68, 6.4, 7.8, 8.8], "RPBE": [-0.02, 0.54, 7.9, 9.1, 9.9], "bonds_at_the_saddle": "H–H 0.78 Å", "log10_prefactor": 13.8}, {"step": "H2* → H2(g)", "times": "1/2", "rev-vdW-DF2": [0.05, 0.05, 11.3, 11.2, 11.1], "r²SCAN+rVV10": [0.05, 0.05, 11.3, 11.2, 11.2], "optB88-vdW": [0.06, 0.06, 11.1, 11.1, 11.0], "RPBE": [-0.01, 0.0, 11.9, 11.8, 11.6], "log10_prefactor": 11.7}, {"step": "Ti* → Ti(s)", "reaction_energy_eV": {"rev-vdW-DF2": -0.8, "r²SCAN+rVV10": -0.58, "optB88-vdW": -0.79, "RPBE": -0.67}}, {"step": "1/3 Ti(s) + Al* → 1/3 Al3Ti(s)", "times": "3", "reaction_energy_eV": {"rev-vdW-DF2": -0.56, "r²SCAN+rVV10": -0.66, "optB88-vdW": -0.54, "RPBE": -0.55}}]}, {"dose": "AlH3(N(CH3)3)", "sum": "7 AlH3(N(CH3)3)(g) + Ti(CH3NCH2)(N(CH3)2)* + 2 AlCl2* → 2 AlH2(N(CH3)2)(g) + 2 AlH2Cl(g) + TiCl2* + 5 Al* + 7 N(CH3)3(g) + 6 H2(g)", "steps": [{"step": "AlH3(N(CH3)3)(g) → AlH3(N(CH3)3)*", "times": "7", "rev-vdW-DF2": [-1.46, 0.0, 4.9, 4.9, 4.9], "r²SCAN+rVV10": [-1.67, 0.0, 4.9, 4.9, 4.9], "optB88-vdW": [-1.39, 0.0, 4.9, 4.9, 4.9], "RPBE": [-0.62, 0.0, 4.9, 4.9, 4.7]}, {"step": "AlH3(N(CH3)3)* → AlH2(N(CH3)3)* + H*", "times": "7", "rev-vdW-DF2": [-0.16, 0.06, 13.0, 13.0, 13.1], "r²SCAN+rVV10": [-0.19, 0.06, 13.0, 13.0, 13.1], "optB88-vdW": [-0.12, 0.11, 12.3, 12.5, 12.6], "RPBE": [-0.11, 0.15, 11.9, 12.1, 12.3], "bonds_at_the_saddle": "Al–H 2.17 Å", "log10_prefactor": 13.5}, {"step": "AlH2(N(CH3)3)* → AlH(N(CH3)3)* + H*", "times": "5", "rev-vdW-DF2": [0.18, 0.42, 9.3, 10.0, 10.5], "r²SCAN+rVV10": [0.2, 0.48, 8.5, 9.4, 10.0], "optB88-vdW": [0.22, 0.46, 8.8, 9.6, 10.2], "RPBE": [0.23, 0.51, 8.3, 9.2, 9.8], "bonds_at_the_saddle": "Al–H 2.09 Å", "log10_prefactor": 13.6}, {"step": "AlH2(N(CH3)3)* → AlH2* + N(CH3)3*", "times": "2", "rev-vdW-DF2": [0.1, 0.59, 7.3, 8.4, 9.1], "r²SCAN+rVV10": [0.18, 0.73, 5.8, 7.1, 8.1], "optB88-vdW": [0.07, 0.55, 7.8, 8.8, 9.5], "RPBE": [0.12, 0.49, 8.4, 9.3, 9.9], "bonds_at_the_saddle": "Al–N 3.05 Å", "log10_prefactor": 13.6}, {"step": "AlH(N(CH3)3)* → Al(N(CH3)3)* + H*", "times": "3", "rev-vdW-DF2": [0.15, 0.51, 7.4, 8.3, 9.0], "r²SCAN+rVV10": [0.1, 0.58, 6.6, 7.7, 8.5], "optB88-vdW": [0.19, 0.49, 7.6, 8.5, 9.1], "RPBE": [0.11, 0.5, 7.5, 8.4, 9.1], "bonds_at_the_saddle": "Al–H 3.40 Å", "log10_prefactor": 12.8}, {"step": "Ti(CH3NCH2)(N(CH3)2)* + H* → Ti(N(CH3)2)2*", "rev-vdW-DF2": [-0.18, 0.26, 9.9, 10.5, 10.9], "r²SCAN+rVV10": [-0.2, 0.42, 8.3, 9.1, 9.7], "optB88-vdW": [-0.22, 0.28, 9.7, 10.3, 10.8], "RPBE": [-0.37, 0.2, 10.6, 11.1, 11.4], "bonds_at_the_saddle": "C–H 1.57 Å", "log10_prefactor": 12.8}, {"step": "AlH(N(CH3)3)* → AlH* + N(CH3)3*", "times": "2", "rev-vdW-DF2": [-0.05, 0.52, 8.1, 9.1, 9.8], "r²SCAN+rVV10": [0.02, 0.65, 6.7, 7.9, 8.8], "optB88-vdW": [-0.07, 0.49, 8.5, 9.4, 10.0], "RPBE": [0.0, 0.37, 9.8, 10.4, 10.9], "bonds_at_the_saddle": "Al–N 3.10 Å", "log10_prefactor": 13.7}, {"step": "Al(N(CH3)3)* → Al* + N(CH3)3*", "times": "3", "rev-vdW-DF2": [-0.16, 0.51, 8.4, 9.3, 9.9], "r²SCAN+rVV10": [-0.02, 0.73, 6.1, 7.4, 8.3], "optB88-vdW": [-0.18, 0.48, 8.7, 9.6, 10.1], "RPBE": [-0.02, 0.36, 9.9, 10.6, 11.0], "bonds_at_the_saddle": "Al–N 3.14 Å", "log10_prefactor": 13.8}, {"step": "N(CH3)3* → N(CH3)3(g)", "times": "7", "rev-vdW-DF2": [1.04, 1.04, 6.6, 8.3, 9.4], "r²SCAN+rVV10": [1.13, 1.13, 5.7, 7.5, 8.8], "optB88-vdW": [1.1, 1.1, 6.0, 7.8, 9.0], "RPBE": [0.27, 0.27, 13.0, 13.1, 13.1], "log10_prefactor": 17.4}, {"step": "AlCl2* → AlCl* + Cl*", "times": "2", "rev-vdW-DF2": [0.34, 0.36, 8.8, 9.5, 10.0], "r²SCAN+rVV10": [0.35, 0.4, 8.5, 9.2, 9.7], "optB88-vdW": [0.34, 0.36, 8.9, 9.5, 10.0], "RPBE": [0.27, 0.33, 9.1, 9.8, 10.2], "bonds_at_the_saddle": "Al–Cl 3.19 Å", "log10_prefactor": 12.7}, {"step": "AlCl* → Al* + Cl*", "times": "2", "rev-vdW-DF2": [0.28, 0.68, 5.3, 6.5, 7.4], "r²SCAN+rVV10": [0.35, 0.83, 3.6, 5.2, 6.3], "optB88-vdW": [0.28, 0.67, 5.4, 6.6, 7.5], "RPBE": [0.33, 0.73, 4.8, 6.1, 7.1], "bonds_at_the_saddle": "Al–Cl 2.77 Å", "log10_prefactor": 12.5}, {"step": "Ti(N(CH3)2)2* + Cl* → Ti(N(CH3)2)2Cl*", "rev-vdW-DF2": [-0.43, 0.05, 11.5, 11.6, 11.6], "r²SCAN+rVV10": [-0.32, 0.06, 11.4, 11.5, 11.6], "optB88-vdW": [-0.45, 0.03, 11.7, 11.8, 11.8], "RPBE": [-0.25, 0.14, 10.5, 10.8, 11.0], "bonds_at_the_saddle": "Ti–Cl 3.39 Å", "log10_prefactor": 12.0}, {"step": "Ti(N(CH3)2)2Cl* → Ti(N(CH3)2)Cl* + N(CH3)2*", "rev-vdW-DF2": [0.09, 0.87, 3.9, 5.5, 6.6], "r²SCAN+rVV10": [-0.03, 0.84, 4.2, 5.7, 6.8], "optB88-vdW": [0.12, 0.84, 4.2, 5.7, 6.8], "RPBE": [-0.05, 0.74, 5.3, 6.6, 7.6], "bonds_at_the_saddle": "Ti–N 3.06 Å", "log10_prefactor": 13.1}, {"step": "Ti(N(CH3)2)Cl* + Cl* → Ti(N(CH3)2)Cl2*", "rev-vdW-DF2": [-0.38, 0.07, 11.2, 11.3, 11.4], "r²SCAN+rVV10": [-0.26, 0.05, 11.4, 11.5, 11.5], "optB88-vdW": [-0.39, 0.07, 11.2, 11.3, 11.4], "RPBE": [-0.24, 0.19, 9.9, 10.2, 10.5], "bonds_at_the_saddle": "Ti–Cl 3.25 Å", "log10_prefactor": 11.9}, {"step": "Ti(N(CH3)2)Cl2* → TiCl2* + N(CH3)2*", "rev-vdW-DF2": [0.17, 0.92, 3.2, 4.9, 6.1], "r²SCAN+rVV10": [0.06, 0.85, 4.0, 5.5, 6.6], "optB88-vdW": [0.19, 0.91, 3.3, 5.0, 6.2], "RPBE": [0.08, 0.85, 4.0, 5.5, 6.6], "bonds_at_the_saddle": "Ti–N 3.23 Å", "log10_prefactor": 13.0}, {"step": "AlH* + N(CH3)2* → AlH(N(CH3)2)*", "times": "2", "rev-vdW-DF2": [-0.28, 0.55, 7.5, 8.4, 9.1], "r²SCAN+rVV10": [-0.3, 0.6, 6.8, 7.9, 8.7], "optB88-vdW": [-0.3, 0.54, 7.5, 8.5, 9.2], "RPBE": [-0.28, 0.5, 8.0, 8.9, 9.5], "bonds_at_the_saddle": "Al–N 3.02 Å", "log10_prefactor": 13.3}, {"step": "AlH(N(CH3)2)* + H* → AlH2(N(CH3)2)*", "times": "2", "rev-vdW-DF2": [-0.04, 0.36, 9.6, 10.3, 10.7], "r²SCAN+rVV10": [-0.05, 0.37, 9.4, 10.1, 10.6], "optB88-vdW": [-0.09, 0.33, 9.9, 10.5, 11.0], "RPBE": [-0.11, 0.29, 10.3, 10.8, 11.2], "bonds_at_the_saddle": "Al–H 3.12 Å", "log10_prefactor": 13.4}, {"step": "AlH2(N(CH3)2)* → AlH2(N(CH3)2)(g)", "times": "2", "rev-vdW-DF2": [2.26, 2.26, -5.4, -1.4, 1.5], "r²SCAN+rVV10": [2.51, 2.51, -8.1, -3.6, -0.4], "optB88-vdW": [2.23, 2.23, -5.1, -1.1, 1.7], "RPBE": [1.41, 1.41, 3.6, 6.1, 7.8], "log10_prefactor": 18.5}, {"step": "AlH2* + Cl* → AlH2Cl*", "times": "2", "rev-vdW-DF2": [-0.3, 0.0, 12.3, 12.3, 12.3], "r²SCAN+rVV10": [-0.37, 0.03, 12.1, 12.1, 12.1], "optB88-vdW": [-0.31, 0.0, 12.3, 12.3, 12.3], "RPBE": [-0.34, 0.04, 11.9, 12.0, 12.0], "bonds_at_the_saddle": "Al–Cl 3.03 Å", "log10_prefactor": 12.3}, {"step": "AlH2Cl* → AlH2Cl(g)", "times": "2", "rev-vdW-DF2": [1.89, 1.89, -2.4, 0.9, 3.3], "r²SCAN+rVV10": [2.14, 2.14, -5.1, -1.3, 1.4], "optB88-vdW": [1.84, 1.84, -1.8, 1.4, 3.7], "RPBE": [1.42, 1.42, 2.6, 5.0, 6.8], "log10_prefactor": 17.6}, {"step": "2 H* → H2*", "times": "6", "values": "as above"}, {"step": "H2* → H2(g)", "times": "6", "values": "as above"}]}]}, "competing_reactions": {"fastest_steps_of_each_reactant_and_ligand": {"Ti(N(CH3)2)2Cl2*": [{"step": "Ti(N(CH3)2)2Cl2* → Ti(N(CH3)2)2Cl* + Cl*", "values": "as above"}, {"step": "Ti(N(CH3)2)2Cl2* + AlH2* → Ti(N(CH3)2)2Cl* + AlH2Cl*", "rev-vdW-DF2": [-0.14, 0.52, 7.5, 8.5, 9.2], "r²SCAN+rVV10": [-0.21, 0.53, 7.5, 8.4, 9.1], "optB88-vdW": [-0.15, 0.52, 7.5, 8.5, 9.2], "RPBE": [-0.49, 0.5, 7.8, 8.7, 9.4], "bonds_at_the_saddle": "Ti–Cl 3.40 Å, Cl–Al 3.81 Å", "log10_prefactor": 13.1}, {"step": "Ti(N(CH3)2)2Cl2* → Ti(N(CH3)2)Cl2* + N(CH3)2*", "rev-vdW-DF2": [-0.13, 0.66, 6.9, 8.1, 8.9], "r²SCAN+rVV10": [-0.13, 0.7, 6.4, 7.7, 8.6], "optB88-vdW": [-0.13, 0.66, 6.9, 8.1, 8.9], "RPBE": [-0.45, 0.53, 8.3, 9.2, 9.9], "bonds_at_the_saddle": "Ti–N 3.33 Å", "log10_prefactor": 13.9}, {"step": "Ti(N(CH3)2)2Cl2* → Ti(N(CH3)2)2Cl2(g)", "rev-vdW-DF2": [2.17, 2.17, -0.5, 3.3, 6.0], "r²SCAN+rVV10": [2.3, 2.3, -1.9, 2.2, 5.0], "optB88-vdW": [2.23, 2.23, -1.2, 2.8, 5.5], "RPBE": [0.17, 0.17, 13.0, 13.1, 13.1], "log10_prefactor": 22.4}], "AlH3(N(CH3)3)*": [{"step": "AlH3(N(CH3)3)* → AlH2(N(CH3)3)* + H*", "values": "as above"}, {"step": "AlH3(N(CH3)3)* → AlH3* + N(CH3)3*", "rev-vdW-DF2": [-0.12, 0.57, 7.4, 8.5, 9.2], "r²SCAN+rVV10": [-0.08, 0.7, 6.1, 7.3, 8.2], "optB88-vdW": [-0.14, 0.54, 7.7, 8.7, 9.4], "RPBE": [-0.12, 0.46, 8.6, 9.4, 10.0], "bonds_at_the_saddle": "Al–N 2.77 Å", "log10_prefactor": 13.5}, {"step": "AlH3(N(CH3)3)* → AlH3(N(CH3)3)(g)", "rev-vdW-DF2": [1.46, 1.46, 2.7, 5.3, 7.1], "r²SCAN+rVV10": [1.67, 1.67, 0.4, 3.4, 5.5], "optB88-vdW": [1.39, 1.39, 3.5, 6.0, 7.7], "RPBE": [0.62, 0.62, 11.6, 12.6, 13.1], "log10_prefactor": 18.1}], "N(CH3)2*": [{"step": "N(CH3)2* → CH3NCH2* + H*", "rev-vdW-DF2": [0.84, 1.24, 1.4, 3.4, 4.8], "r²SCAN+rVV10": [0.94, 1.33, 0.4, 2.6, 4.1], "optB88-vdW": [0.82, 1.31, 0.6, 2.8, 4.3], "RPBE": [1.16, 1.48, -1.1, 1.3, 3.1], "bonds_at_the_saddle": "C–H 1.60 Å", "log10_prefactor": 14.3}], "N(CH3)3*": [{"step": "N(CH3)3* → N(CH3)3(g)", "values": "as above"}, {"step": "N(CH3)3* → CH3N(CH2)CH3* + H*", "rev-vdW-DF2": [0.29, 1.57, -2.2, 0.4, 2.3], "r²SCAN+rVV10": [0.31, 1.63, -2.8, -0.1, 1.8], "optB88-vdW": [0.28, 1.63, -2.8, -0.1, 1.9], "RPBE": [0.49, 1.72, -3.8, -0.9, 1.2], "bonds_at_the_saddle": "C–H 1.52 Å", "log10_prefactor": 14.2}]}, "the_precursor_alone": {"about": "One dose and purge of the precursor on the clean face at 400 °C, in rev-vdW-DF2's simulation.", "gases_given_off_less_taken_up_per_nm2": {"H2(g)": 18, "CH3NCH2(g)": 12, "Ti(N(CH3)2)2Cl2(g)": -8.0, "TiCl4(g)": 3.9, "AlCl(g)": 0.12, "AlCl3(g)": 0.096, "TiCl3(g)": 0.038}, "left_on_each_nm2": {"C*": 7.1, "N*": 3.9, "C2*": 0.34}, "one_of_its_routes": "1/4 Al3Ti(s) + Ti(N(CH3)2)2Cl2(g) → 3/4 TiAl(s) + 1/2 TiCl4(g) + 2 CH3NCH2(g) + H2(g)", "steps": [{"step": "Ti(N(CH3)2)2Cl2(g) → Ti(N(CH3)2)2Cl2*", "values": "as above"}, {"step": "Ti(N(CH3)2)2Cl2* → Ti(N(CH3)2)2Cl* + Cl*", "times": "1/2", "values": "as above"}, {"step": "Ti(N(CH3)2)2Cl2* → Ti(N(CH3)2)Cl2* + N(CH3)2*", "times": "1/2", "values": "as above"}, {"step": "Ti(N(CH3)2)2Cl* → Ti(N(CH3)2)Cl* + N(CH3)2*", "times": "1/2", "values": "as above"}, {"step": "Ti(N(CH3)2)Cl2* → TiCl2* + N(CH3)2*", "times": "1/2", "values": "as above"}, {"step": "Ti(N(CH3)2)Cl* → TiCl* + N(CH3)2*", "times": "1/2", "rev-vdW-DF2": [0.43, 0.94, 2.5, 4.3, 5.4], "r²SCAN+rVV10": [0.37, 0.95, 2.5, 4.2, 5.4], "optB88-vdW": [0.43, 0.96, 2.3, 4.1, 5.3], "RPBE": [0.24, 1.03, 1.6, 3.5, 4.8], "bonds_at_the_saddle": "Ti–N 2.65 Å", "log10_prefactor": 12.5}, {"step": "N(CH3)2* → CH3NCH2* + H*", "times": "2", "values": "as above"}, {"step": "CH3NCH2* → CH3NCH2(g)", "times": "2", "rev-vdW-DF2": [1.36, 1.36, 4.2, 6.6, 8.2], "r²SCAN+rVV10": [1.42, 1.42, 3.6, 6.1, 7.8], "optB88-vdW": [1.43, 1.43, 3.5, 6.0, 7.8], "RPBE": [0.39, 0.39, 13.0, 13.1, 13.1], "log10_prefactor": 18.6}, {"step": "TiCl* → Ti* + Cl*", "times": "1/2", "values": "as above"}, {"step": "TiCl2* + Cl* → TiCl3*", "times": "1/2", "rev-vdW-DF2": [-0.28, 0.08, 11.4, 11.6, 11.7], "r²SCAN+rVV10": [-0.3, 0.08, 11.5, 11.6, 11.7], "optB88-vdW": [-0.28, 0.07, 11.5, 11.7, 11.8], "RPBE": [-0.18, 0.13, 11.0, 11.2, 11.4], "bonds_at_the_saddle": "Ti–Cl 3.31 Å", "log10_prefactor": 12.3}, {"step": "TiCl3* + Cl* → TiCl4*", "times": "1/2", "rev-vdW-DF2": [-0.41, 0.15, 10.8, 11.0, 11.2], "r²SCAN+rVV10": [-0.31, 0.2, 10.3, 10.7, 10.9], "optB88-vdW": [-0.4, 0.14, 11.0, 11.2, 11.4], "RPBE": [-0.24, 0.17, 10.6, 10.9, 11.1], "bonds_at_the_saddle": "Ti–Cl 4.12 Å", "log10_prefactor": 12.4}, {"step": "TiCl4* → TiCl4(g)", "times": "1/2", "rev-vdW-DF2": [2.34, 2.34, -6.8, -2.7, 0.2], "r²SCAN+rVV10": [2.47, 2.47, -8.2, -3.8, -0.7], "optB88-vdW": [2.37, 2.37, -7.2, -3.0, 0.0], "RPBE": [1.07, 1.07, 6.7, 8.5, 9.7], "log10_prefactor": 17.9}, {"step": "2 H* → H2*", "values": "as above"}, {"step": "H2* → H2(g)", "values": "as above"}, {"step": "Ti* → Ti(s)", "times": "1/2", "values": "as above"}, {"step": "1/2 Al3Ti(s) → 1/2 TiAl(s) + Al*", "times": "1/2", "reaction_energy_eV": {"rev-vdW-DF2": 0.42, "r²SCAN+rVV10": 0.49, "optB88-vdW": 0.39, "RPBE": 0.41}}, {"step": "Ti(s) + Al* → TiAl(s)", "times": "1/2", "reaction_energy_eV": {"rev-vdW-DF2": -0.86, "r²SCAN+rVV10": -0.98, "optB88-vdW": -0.83, "RPBE": -0.83}}]}, "by_thermodynamics": {"about": "Each reactant's most favourable overall reaction by itself or with the film, whatever its rate, among the calculated solids and this network's gases, by rev-vdW-DF2's free energy at 300 °C.", "Ti(N(CH3)2)2Cl2": {"reaction": "3 Al3Ti(s) + Ti(N(CH3)2)2Cl2(g) → 2/3 AlCl3(s) + 2 AlN(s) + 4 TiC(s) + 19/3 Al(s) + 6 H2(g)", "electronic energy, and free energy at 200, 300 and 400 °C with each gas at 1 bar, in eV": {"rev-vdW-DF2": [-6.09, -9.66, -10.12, -10.59], "r²SCAN+rVV10": [-6.3, -9.87, -10.33, -10.8], "optB88-vdW": [-6.76, -10.32, -10.78, -11.26], "RPBE": [-2.84, -6.4, -6.86, -7.34]}, "agreement": "The functionals agree on the sign at 300 °C, where they differ by up to 3.92 eV, or 41% of its mean size."}, "AlH3(N(CH3)3)": {"reaction": "3 Al3Ti(s) + AlH3(N(CH3)3)(g) → AlN(s) + 3 TiC(s) + 9 Al(s) + 6 H2(g)", "electronic energy, and free energy at 200, 300 and 400 °C with each gas at 1 bar, in eV": {"rev-vdW-DF2": [-2.67, -6.53, -7.11, -7.7], "r²SCAN+rVV10": [-2.65, -6.51, -7.09, -7.68], "optB88-vdW": [-2.82, -6.68, -7.26, -7.85], "RPBE": [-1.25, -5.11, -5.69, -6.28]}, "agreement": "The functionals agree on the sign at 300 °C, where they differ by up to 1.57 eV, or 23% of its mean size."}}, "decomposition_in_the_gas": {"method": "Single points in Gaussian bases in our DFT code, on PBE0-D3(BJ) structures, for the single steps that a search with the learned potential OrbMol-v2 found likeliest. Saddles have transition-state theory's rates, and bonds that break without one a ceiling, from rejoining at every collision. The rates are for 10 Pa of the vapour in 100 Pa of N2, and are forward ones alone, so less is lost where the products rejoin. Surfaces, chains and routes of several steps aren't counted, and can be far faster. Against 5 measured rates of silanes' and aluminium alkyls' eliminations at high pressure, the rates were off by a mean factor of 18.1 in ωB97M-V, 19.8 in PBE0-D3(BJ) and 86.0 in r²SCAN-D4. As free-energy barriers, in ωB97M-V, 8 differences between them of over 0.2 eV (0.68 on average) were 29% off, and 100% had the right sign. So ωB97M-V missed our pass mark (tenfold, with differences under 50% off and 85% right in sign). No transition metal's rate was checked, nor the slowing at low pressure. These rates aren't in the simulation.", "Ti(N(CH3)2)2Cl2": {"fastest_at_400_°C": "Ti(N(CH3)2)2Cl2 → Ti(CH3NCH2)Cl2 + HN(CH3)2", "log10 of the calculated channels' forward rate per second at 200, 300 and 400 °C": {"ωB97M-V": [-5.5, -2.4, -0.1], "PBE0-D3(BJ)": [-4.7, -1.2, 0.9], "r²SCAN-D4": [-6.1, -1.7, 0.5], "ωB97M(2)": [-5.4, -2.3, -0.1], "CCSD(T)": [-5.7, -2.2, 0.0]}}, "AlH3(N(CH3)3)": {"fastest_at_400_°C": "AlH3(N(CH3)3) → AlH3 + N(CH3)3", "log10 of a ceiling on the calculated channels' forward rate per second at 200, 300 and 400 °C": {"ωB97M-V": [2.3, 4.2, 5.3], "PBE0-D3(BJ)": [2.3, 4.2, 5.3], "r²SCAN-D4": [2.0, 4.1, 5.2], "ωB97M(2)": [2.2, 4.2, 5.3], "CCSD(T)": [2.1, 4.1, 5.3]}}}}, "simulated_growth": {"about": "Simulated every 25 °C. Growth is the metal's atoms a nm² in the last cycle, and counts from 0.15. It's unlimited, as in chemical vapour deposition, if it's over 30 or if a dose of the precursor by itself still deposits over a quarter as much after 200 to 1,900 s of it, on the shared steps, which lack any traps or routes that this cycle's add. That deposit may then still be changing, by tenfold or more. What one reactant deposits otherwise is named at about that share, and etching is a net loss of the metal. Such rates assume an endless supply of gas. Self-limited growth needn't be saturated, since the cycle may clear the residues that stop a reactant by itself. A window is where growth is self-limited, the metal's share of the deposit is within 9 at.% of the film's, the precursor doesn't go on depositing with its residues, and no foreign solid is named. One is named only if it's favoured at the end of every dose (in unlimited growth, of the precursor's), among the elements and the incomplete set of compounds, nearly all binary, that were calculated. The face also has to hold over one atom a nm² of each of its foreign elements, even if only in whole ligands, so a solid may be favoured within a window too. Of several, the one that gains most for each of its atoms is named, though another may be more stable. Where the cycles swing, and no solid passes that test in all of them, one that passes it in over half of them is named. All four functionals put every checked deposition from a halide, a carbonyl or RuO4 too far uphill, by about half of its enthalpy's mean size, so a lack of growth, or etching, may be false even where they agree.", "doubt": "Any metal from the precursor by itself grows at this compound face's rates, though it would soon cover the face, so such growth may be false. The precursor's carbon has no sink in the model's main runs, so any that stays shuts the face, and limits the growth by assumption. A lack of deposition by the precursor alone, or a window's upper end, is therefore no sign that it's stable. In the other limit, if its carbon can also become graphite with no barrier, which may be too easy, the precursor alone first goes on depositing at 300 °C in rev-vdW-DF2. Only bare C atoms and chains become graphite, so any other fragments can jam the face, and delay that by over 100 K. No calculated solid limits how fast AlH3 and AlH2Cl can leave, so that volatility is assumed. At 350 to 400 °C in rev-vdW-DF2; 400 °C in r²SCAN+rVV10 the cycles don't settle, but swing, and their mean is given. Such swings need the model's uniform layer, and may not be real. In rev-vdW-DF2 at 350 to 400 °C a dose converts or removes nearly all of the main solid in the one layer within reach, so with a deeper reach it might go on. Near or below the simulated amounts of C* and N*, DFT's layers rebuild the face or react, so their saturation is unsure, and a real face may go on reacting.", "rev-vdW-DF2": {"outcomes": {"50 to 125 °C": "the cycles deposit an excess of the co-reactant's metal, with solid AlN favoured; the co-reactant by itself, from the clean face, goes on depositing its own metal", "150 °C": "the cycles deposit an excess of the co-reactant's metal, off the film's composition, with solid AlN favoured; the co-reactant by itself, from the clean face, goes on depositing its own metal", "175 to 275 °C": "no growth of Al3Ti, with solid AlN favoured; the co-reactant by itself, from the clean face, goes on depositing its own metal", "300 °C": "no growth of Al3Ti, with solid TiN favoured; the co-reactant by itself, from the clean face, goes on depositing its own metal", "325 °C": "no growth of Al3Ti, with solid TiN favoured; the co-reactant by itself, from the clean face, goes on depositing its own metal; the precursor by itself deposits more if its residues can form TiC", "350 °C": "growth, off the film's composition, with solid C favoured; a dose converts or removes nearly all of the main solid within reach, so the amounts may depend on that assumed depth; the co-reactant by itself, from the clean face, goes on depositing its own metal; the precursor by itself deposits more if its residues can form TiC", "400 to 525 °C": "the cycles deposit an excess of the co-reactant's metal, off the film's composition, with solid AlN favoured; a dose converts or removes nearly all of the main solid within reach, so the amounts may depend on that assumed depth; the co-reactant by itself, from the clean face, goes on depositing its own metal; the precursor by itself deposits more if its residues can form TiC", "550 to 650 °C": "the cycles deposit an excess of the co-reactant's metal, off the film's composition, with solid TiN favoured; a dose converts or removes nearly all of the main solid within reach, so the amounts may depend on that assumed depth; the co-reactant by itself, from the clean face, goes on depositing its own metal; the precursor by itself deposits more if its residues can form TiC"}, "°C": [100, 200, 250, 300, 350, 400], "Ti in a cycle": [0.05, 0, 0.0093, 0.032, 0.54, 9.4], "Al in a cycle": [630000, 6100000, 0, 0.015, 0, 40000], "Ti from the precursor alone, with no sink for its carbon": [0, 0, 0.028, 0, 0.0072, 0.021, 0.048], "the same if its residues can form solids": [0, 0.0051, 0.0083, 0.02, 0.065, 13, 57], "Ti from the precursor alone, if its residues can form solids, and its carbon graphite, with no barrier": [0, 0.007, 0, 0, 0.56, 47, 240], "atoms from AlH3(N(CH3)3) alone, in one dose after a long exposure of the clean face": [700000, 7500000, 13000000, 12000000, 110, 1900, 25000], "still_changing_in_the_last_cycle": "250 °C", "earlier_cycles_that_did_grow_where_the_last_doesn't,_if_ten_or_more": {"175 °C": 40, "300 °C": 10}, "where_the_layer_swings_from_cycle_to_cycle_so_that_the_last_ones'_mean_is_given": "350 to 400 °C", "C left in broken ligands by its first dose": [4.3, 3.7, 4.5, 6.2, 7.8, 7.8, 7.8]}, "r²SCAN+rVV10": {"outcomes": {"50 to 125 °C": "the cycles deposit an excess of the co-reactant's metal, with solid AlN favoured; the co-reactant by itself, from the clean face, goes on depositing its own metal", "150 to 175 °C": "the cycles deposit an excess of the co-reactant's metal, off the film's composition, with solid AlN favoured; the co-reactant by itself, from the clean face, goes on depositing its own metal", "200 °C": "the cycles deposit an excess of the co-reactant's metal, with solid AlN favoured; the co-reactant by itself, from the clean face, goes on depositing its own metal", "225 to 300 °C": "no growth of Al3Ti, with solid AlN favoured; the co-reactant by itself, from the clean face, goes on depositing its own metal", "325 °C": "no growth of Al3Ti, with solid TiN favoured; the co-reactant by itself, from the clean face, goes on depositing its own metal", "350 °C": "the cycles deposit an excess of the co-reactant's metal, with solid AlN favoured; the co-reactant by itself, from the clean face, goes on depositing its own metal; the precursor by itself deposits more if its residues can form TiC", "375 °C": "no growth of Al3Ti, with solid TiN favoured; the co-reactant by itself, from the clean face, goes on depositing its own metal; the precursor by itself deposits more if its residues can form TiC", "400 to 425 °C": "growth, with solid AlN favoured; a dose converts or removes nearly all of the main solid within reach, so the amounts may depend on that assumed depth; the co-reactant by itself, from the clean face, goes on depositing its own metal; the precursor by itself deposits more if its residues can form TiC", "450 to 500 °C": "the cycles deposit an excess of the co-reactant's metal, off the film's composition, with solid AlN favoured; a dose converts or removes nearly all of the main solid within reach, so the amounts may depend on that assumed depth; the co-reactant by itself, from the clean face, goes on depositing its own metal; the precursor by itself deposits more if its residues can form TiC", "525 °C": "unlimited growth, off the film's composition, with solid TiN favoured; a dose converts or removes nearly all of the main solid within reach, so the amounts may depend on that assumed depth; the co-reactant by itself, from the clean face, goes on depositing its own metal; the precursor by itself deposits more if its residues can form TiC", "550 °C": "unlimited growth, off the film's composition, with solid TiC favoured; a dose converts or removes nearly all of the main solid within reach, so the amounts may depend on that assumed depth; the co-reactant by itself, from the clean face, goes on depositing its own metal; the precursor by itself deposits more if its residues can form TiC", "575 to 625 °C": "the cycles deposit an excess of the co-reactant's metal, off the film's composition, with solid AlN favoured; a dose converts or removes nearly all of the main solid within reach, so the amounts may depend on that assumed depth; the co-reactant by itself, from the clean face, goes on depositing its own metal; the precursor by itself deposits more if its residues can form TiC", "650 °C": "the cycles deposit an excess of the co-reactant's metal, off the film's composition, with solid TiN favoured; a dose converts or removes nearly all of the main solid within reach, so the amounts may depend on that assumed depth; the co-reactant by itself, from the clean face, goes on depositing its own metal; the precursor by itself deposits more if its residues can form TiC"}, "°C": [100, 200, 250, 300, 350, 400], "Ti in a cycle": [0.26, 0.0095, 0, 0.012, 0.032, 0.77], "Al in a cycle": [280000, 0, 0.034, 1.1, 2.1], "Ti from the precursor alone, with no sink for its carbon": [0, 0, 0.029, 0.0086, 0.025, 0, 0.013], "the same if its residues can form solids": [0, 0, 0.017, 0.022, 0.028, 0.66, 44], "Ti from the precursor alone, if its residues can form solids, and its carbon graphite, with no barrier": [0, 0, 0.021, 0.016, 0, 10, 140], "atoms from AlH3(N(CH3)3) alone, in one dose after a long exposure of the clean face": [23000, 360000, 3200000, 700, 92, 540], "still_changing_in_the_last_cycle": "175 to 200, 325 and 375 °C", "earlier_cycles_that_did_grow_where_the_last_doesn't,_if_ten_or_more": {"250 °C": 15, "325 °C": 10, "375 °C": 34}, "where_the_layer_swings_from_cycle_to_cycle_so_that_the_last_ones'_mean_is_given": "400 and 475 °C", "C left in broken ligands by its first dose": [4.3, 4.3, 4.1, 5.3, 6.2, 7.7, 7.5]}, "optB88-vdW": {"outcomes": {"50 to 75 °C": "the cycles deposit an excess of the co-reactant's metal, with solid AlN favoured; the co-reactant by itself, from the clean face, goes on depositing its own metal", "100 to 175 °C": "the cycles deposit an excess of the co-reactant's metal, off the film's composition, with solid AlN favoured; the co-reactant by itself, from the clean face, goes on depositing its own metal", "200 to 300 °C": "no growth of Al3Ti, with solid AlN favoured; the co-reactant by itself, from the clean face, goes on depositing its own metal", "325 to 375 °C": "no growth of Al3Ti, with solid TiN favoured; the co-reactant by itself, from the clean face, goes on depositing its own metal; the precursor by itself deposits more if its residues can form TiC", "425 °C": "the cycles deposit an excess of the co-reactant's metal, off the film's composition, with solid C favoured; a dose converts or removes nearly all of the main solid within reach, so the amounts may depend on that assumed depth; the co-reactant by itself, from the clean face, goes on depositing its own metal; the precursor by itself deposits more if its residues can form TiC", "450 to 575 °C": "the cycles deposit an excess of the co-reactant's metal, off the film's composition, with solid AlN favoured; a dose converts or removes nearly all of the main solid within reach, so the amounts may depend on that assumed depth; the co-reactant by itself, from the clean face, goes on depositing its own metal; the precursor by itself deposits more if its residues can form TiC", "600 to 650 °C": "the cycles deposit an excess of the co-reactant's metal, off the film's composition, with solid TiN favoured; a dose converts or removes nearly all of the main solid within reach, so the amounts may depend on that assumed depth; the co-reactant by itself, from the clean face, goes on depositing its own metal; the precursor by itself deposits more if its residues can form TiC"}, "°C": [100, 200, 250, 300, 350, 400], "Ti in a cycle": [0.47, 0, 0, 0.0076, 0.035], "Al in a cycle": [440000, 5200000, 0, 0.0073, 0.022, 0], "Ti from the precursor alone, with no sink for its carbon": [0, 0, 0.028, 0.0078, 0, 0.011, 0.023], "the same if its residues can form solids": [0, 0, 0.024, 0.0082, 0.029, 7.6, 47], "Ti from the precursor alone, if its residues can form solids, and its carbon graphite, with no barrier": [0, 0, 0, 0, 0.28, 25], "atoms from AlH3(N(CH3)3) alone, in one dose after a long exposure of the clean face": [490000, 5500000, 13000000, 650000, 74, 40, 430], "still_changing_in_the_last_cycle": "175 and 400 °C", "earlier_cycles_that_did_grow_where_the_last_doesn't,_if_ten_or_more": {"200 °C": 12, "225 °C": 12, "325 °C": 12, "375 °C": 59}, "where_the_layer_swings_from_cycle_to_cycle_so_that_the_last_ones'_mean_is_given": "425 to 475 °C", "C left in broken ligands by its first dose": [4.3, 4.2, 4.1, 6.2, 7.5, 8.1, 8.2]}, "RPBE": {"outcomes": {"50 to 650 °C": "the cycles deposit an excess of the co-reactant's metal; the co-reactant by itself, from the clean face, goes on depositing its own metal"}, "°C": [100, 200, 250, 300, 350, 400], "Ti in a cycle": [0, 0, 0, 0, 0, 0, 0], "Al in a cycle": [320000, 1000000, 1700000, 1900000, 1600000, 1100000, 720000], "Ti from the precursor alone, with no sink for its carbon": [0, 0, 0, 0, 0, 0, 0], "Ti from the precursor alone, if its residues can form solids, and its carbon graphite, with no barrier": [0, 0, 0, 0, 0, 0, 0], "atoms from AlH3(N(CH3)3) alone, in one dose after a long exposure of the clean face": [320000, 1000000, 1700000, 1900000, 1600000, 1100000, 720000], "C left in broken ligands by its first dose": [0, 0, 0, 0, 0, 0, 0]}, "rev-vdW-DF2, if every adsorbate crowds every other": {"50 to 75 °C": "the cycles deposit an excess of the co-reactant's metal, with solid AlN favoured; the co-reactant by itself, from the clean face, goes on depositing its own metal", "100 °C": "the cycles deposit an excess of the co-reactant's metal, with solid C favoured; the co-reactant by itself, from the clean face, goes on depositing its own metal", "125 °C": "the cycles deposit an excess of the co-reactant's metal, off the film's composition; the co-reactant by itself, from the clean face, goes on depositing its own metal", "150 to 300 °C": "the cycles deposit an excess of the co-reactant's metal, off the film's composition, with solid AlN favoured; the co-reactant by itself, from the clean face, goes on depositing its own metal", "325 to 500 °C": "the cycles deposit an excess of the co-reactant's metal, off the film's composition, with solid AlN favoured; the co-reactant by itself, from the clean face, goes on depositing its own metal; the precursor by itself deposits more if its residues can form TiC", "525 to 575 °C": "unlimited growth, off the film's composition, with solid AlN favoured; the co-reactant by itself, from the clean face, goes on depositing its own metal; the precursor by itself deposits more if its residues can form TiC", "600 °C": "unlimited growth, off the film's composition, with solid TiN favoured; the co-reactant by itself, from the clean face, goes on depositing its own metal; the precursor by itself deposits more if its residues can form TiC", "625 to 650 °C": "unlimited growth, off the film's composition, with solid TiC favoured; a dose converts or removes nearly all of the main solid within reach, so the amounts may depend on that assumed depth; the co-reactant by itself, from the clean face, goes on depositing its own metal; the precursor by itself deposits more if its residues can form TiC"}, "rev-vdW-DF2, if a metal atom can join or leave the film with one halogen, as at a kink": {"50 °C": "the cycles deposit an excess of the co-reactant's metal, with solid AlN favoured; the co-reactant by itself, from the clean face, goes on depositing its own metal", "75 to 100 °C": "the cycles deposit an excess of the co-reactant's metal, off the film's composition, with solid AlN favoured; the co-reactant by itself, from the clean face, goes on depositing its own metal", "125 to 150 °C": "no growth of Al3Ti, with solid AlN favoured; the co-reactant by itself, from the clean face, goes on depositing its own metal", "175 °C": "no growth of Al3Ti, with solid TiN favoured; the co-reactant by itself, from the clean face, goes on depositing its own metal", "200 to 325 °C": "no growth of Al3Ti, with solid TiN favoured; the co-reactant by itself, from the clean face, goes on depositing its own metal; the precursor by itself deposits more if its residues can form TiC", "350 to 375 °C": "the cycles deposit an excess of the co-reactant's metal, off the film's composition, with solid TiN favoured; a dose converts or removes nearly all of the main solid within reach, so the amounts may depend on that assumed depth; the co-reactant by itself, from the clean face, goes on depositing its own metal; the precursor by itself deposits more if its residues can form TiC", "400 to 525 °C": "the cycles deposit an excess of the co-reactant's metal, off the film's composition, with solid AlN favoured; a dose converts or removes nearly all of the main solid within reach, so the amounts may depend on that assumed depth; the co-reactant by itself, from the clean face, goes on depositing its own metal; the precursor by itself deposits more if its residues can form TiC", "550 to 650 °C": "the cycles deposit an excess of the co-reactant's metal, off the film's composition, with solid TiN favoured; a dose converts or removes nearly all of the main solid within reach, so the amounts may depend on that assumed depth; the co-reactant by itself, from the clean face, goes on depositing its own metal; the precursor by itself deposits more if its residues can form TiC"}}, "one_simulated_cycle": {"about": "Only the largest amounts are given.", "doses": [{"dose": "Ti(N(CH3)2)2Cl2", "gases_given_off_less_taken_up": {"Ti(N(CH3)2)2Cl2(g)": -0.56, "H2(g)": 0.26}, "left_after_its_purge": {"Al*": 7.8, "N*": 2.9, "Ti(CH3NCH2)(N(CH3)2)*": 2.0, "AlCl2*": 1.0, "AlCl*": 0.81, "TiCl2*": 0.084}, "change_in_solids": {"Al(s)": -1.6, "Al3Ti(s)": 0.25}}, {"dose": "AlH3(N(CH3)3)", "gases_given_off_less_taken_up": {"H2(g)": 9200000, "AlH3(N(CH3)3)(g)": -6100000, "N(CH3)3(g)": 6100000, "AlH3(g)": 1.1, "AlH2(N(CH3)2)(g)": 0.5, "AlH2Cl(g)": 0.49, "Ti(N(CH3)2)2Cl2(g)": 0.29}, "left_after_its_purge": {"Al*": 7.8, "N*": 2.9, "Ti(CH3NCH2)(N(CH3)2)*": 1.5, "AlCl*": 0.7, "AlCl2*": 0.29, "TiCl2*": 0.26}, "change_in_solids": {"Al(s)": 6100000}}], "atoms_still_piling_up_in_each_cycle": {"N": 0.026}}, "simulated_window_up_to_400_°C": {"rev-vdW-DF2": "none", "r²SCAN+rVV10": "none", "optB88-vdW": "none", "RPBE": "none", "agreement": "No functional has one.", "rev-vdW-DF2, if every adsorbate crowds every other": "none", "rev-vdW-DF2, if a metal atom can join or leave the film with one halogen, as at a kink": "none"}}